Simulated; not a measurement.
{"subject": "Diffusion of one In adatom on 4H-SiC(0001), with one H on each top Si atom", "series": ["Adatoms on 4H-SiC(0001), with one H on each top Si atom, in which the adatom changes"], "substrate": "The cell has C₄₈H₂₄Si₄₈ and one adatom, in 10.65 × 10.65 Å at 120°, and is 26.3 Å high. The slab was cut from the bulk crystal, with 4 bilayers and an H-capped back. The lowest bilayer and its H are held. Its lattice constants are r²SCAN+rVV10's. It ends on a hexagonally stacked bilayer, which is one of this polytype's two sorts of terrace. The clean slab was relaxed in each semilocal method, also from one random shake, which found nothing lower by over 0.02 eV.", "method": {"r²SCAN+rVV10": "Plane-wave PAW in the DFT code, with a cutoff of 510 eV (the middle of a smooth one), 2 × 2 k-points centred on Γ, Gaussian smearing of 0.01 eV extrapolated to zero, and a dipole correction. Spin is collinear, with a free moment. Each site and saddle is converged to 0.03 eV/Å on DFT's own forces, and each saddle's DFT curvature along its path is negative or nearly zero, unless a doubt says otherwise. Forces had an SCF tolerance of 1e-6 eV an atom, which is looser than the default. Each energy had the default, and the program's search for lower electronic states.", "rev-vdW-DF2": "Converged in the same way in the same cell, with a cutoff of 510 eV. Its points began at r²SCAN+rVV10's, and it had no search of its own for other sites or paths.", "PBEsol": "Converged in the same way in the same cell, with a cutoff of 510 eV. Its points began at r²SCAN+rVV10's, and it had no search of its own for other sites or paths.", "HSE06+D3(BJ)": "Single points on r²SCAN+rVV10's structures, at 510 eV, with the search for lower electronic states. D3 has its published weights, under which its coefficients can jump along a path, so the barriers are HSE06's without it. Only each route's highest saddle was repeated.", "search": "The learned potential PET-MAD-S v1.6.0 and then PET-OMat-S v1.0.0, corrected to this case's 29 r²SCAN+rVV10 points, proposed the structures. From 6 unlike places it found 1 site and traced 2 paths between sites. Exchange with the surface's atoms isn't covered. Every energy here is DFT's, but which sites a saddle joins, and the stability of each point in other directions, rest on that corrected potential. Two uncorrected potentials also relaxed starts on and between the surface's caps. DFT tried 4 proposals of theirs, which gave no site under the lowest until then. Routes that stop at a minimum beneath the surface weren't sought.", "left_out": "The energies have no zero-point or thermal part, and no spin–orbit coupling. The cell is neutral, and the surface has no defects but those named."}, "known_errors": ["Against 87 measured barriers on flat faces, mostly of metals, r²SCAN+rVV10's median error is 26% (0.08 eV), more often too high than too low, which misses our mark of 20%. Between cases that share an adatom or a substrate and differ by over 0.1 eV, it has the right order in 169 of 186 pairs, with a mean error of 47% of the mean difference. The measurements have errors too, and those of different laboratories sometimes differ severalfold. Only 9 of them aren't on metals (Ge(001), Si(001), TiO2(110), graphene), and there the median error is 31% (0.09 eV), or 26% in PBEsol.", "Against 26 measured adsorption energies of metal atoms, nearly all on metals, r²SCAN+rVV10's median error is 26% (0.53 eV; always guessing the measured median gives 15%), and it binds too strongly in 21. That misses our mark of 10%.", "A harder search from other starts, begun on another potential, was made for 19 random cases of this sort (4 slower ones, on the less symmetric faces above all, had not ended, and may do worse). It changed 1 of 18 barriers by over 0.03 eV (+0.12 eV), and 3 more had a value in only one of the searches. Rearranged structures are only met by chance, and it met one over 0.1 eV below the usual search's lowest in 4 of those cases. In one its lowest site was 0.1 eV (3%) lower.", "Thicker or wider slabs of this sort weren't tried with an adatom."], "meanings": "An adsorption energy is from the clean slab and the free atom, and is negative where the atom binds. A barrier for hopping is the highest saddle on the lowest route that was found from the adatom's lowest site to a copy of it, less that site's energy. A structure counts as rearranged, and not as a site, if an atom of the slab has left its place, or if the adatom lies over 2 Å below where it would touch the slab from above (by covalent radii). Hydrogen isn't counted in that height, and at a site the hydrogens may have turned, and one may have left its atom, by up to 4.2 Å.", "doubts": ["Some of these results are doubtful; see the notes after them."], "energies_eV": {"barrier for hopping, in the easiest direction": {"r²SCAN+rVV10": 0.025, "rev-vdW-DF2": 0.018, "PBEsol": 0.021, "HSE06": 0.008}, "adsorption energy": {"r²SCAN+rVV10": -0.355, "rev-vdW-DF2": -0.413, "PBEsol": -0.491, "HSE06+D3(BJ)": -0.572}, "adsorption energy in a structure with a surface bond to H opened": {"r²SCAN+rVV10": -0.191, "rev-vdW-DF2": -0.02, "PBEsol": -0.199}}, "agreement_between_methods": ["The barrier for hopping spans 0.017 eV among these 4 methods, or 94% of their mean size.", "The adsorption energy spans 0.217 eV among these 4 methods, or 47% of their mean size.", "The adsorption energy in a structure with a surface bond to H opened spans 0.179 eV among these 3 methods, or 131% of their mean size.", "They agree on the sign of each energy that more than one of them gives."], "rates_per_second": {"about": "At 25, 100, 250 and 400 °C, for crossing one copy of that saddle from the site that its barrier counts from, by transition-state theory with no tunnelling or recrossing. Every method takes r²SCAN+rVV10's prefactors, which treat the adatom alone, on a held slab, as a quantum harmonic oscillator. The prefactors haven't been checked against measurements, and an error of 0.1 eV in a barrier changes a rate 49-fold at 25 °C and 5.6-fold at 400 °C.", "hopping, in the easiest direction": {"prefactor": "7.2e11, 7.2e11, 7.2e11, 7.2e11 (from vibrations of 0.6, 0.7 and 1.4 THz at the site, and 0.6 and 1.4 THz across the saddle)", "note": "The barrier is under 3 kT from 25 °C in r²SCAN+rVV10, rev-vdW-DF2, PBEsol and HSE06. The motion is then no longer by separate hops, and the rate is only a scale.", "r²SCAN+rVV10": "2.7e11, 3.3e11, 4.1e11, 4.7e11", "rev-vdW-DF2": "3.6e11, 4.1e11, 4.8e11, 5.3e11", "PBEsol": "3.2e11, 3.7e11, 4.5e11, 5.0e11", "HSE06": "5.3e11, 5.6e11, 6.0e11, 6.2e11", "fastest_over_slowest": "1.9, 1.7, 1.5, 1.3"}}, "routes_in_r²SCAN+rVV10": {"barrier for hopping, in the easiest direction": "Routes of this height span the whole plane. On the corrected potential one of them has 2 moves, of 1.5 and 1.6 Å, and advances by (0.0, 3.1) Å."}, "sites_and_saddles_in_r²SCAN+rVV10": {"lowest site": {"nearest_neighbours_A": "2 H at 2.51, 1 H at 3.31, 1 H at 3.33, 2 Si at 3.83", "height_over_the_clean_slab's_outermost_atom_A": 1.99, "most_displaced_atom_of_the_slab": "Si, by 0.03 Å", "adatom's_Bader_charge_e": 0.22, "adatom's_Hirshfeld_moment_muB": 0.63, "cell's_moment_muB": 1.0, "atoms_around_the_adatom_A": "In 0.00 0.00 0.00; H -1.31 0.77 -2.00; H 1.33 -0.75 -2.00; H -1.32 -2.29 -1.99; H 1.34 2.31 -1.99; Si -1.32 0.77 -3.51; Si 1.34 -0.76 -3.51; C 0.45 0.78 -4.10"}, "saddle of the hop": {"energy_over_the_lowest_site_eV": 0.025, "nearest_neighbours_A": "1 H at 2.43, 2 H at 2.93, 1 Si at 3.81, 1 H at 3.90, 1 H at 3.91", "height_over_the_clean_slab's_outermost_atom_A": 2.08, "most_displaced_atom_of_the_slab": "Si, by 0.04 Å", "adatom's_Bader_charge_e": 0.21, "adatom's_Hirshfeld_moment_muB": 0.65, "cell's_moment_muB": 1.0, "adatom's_rough_share_of_the_motion_along_the_path": 0.98, "atoms_around_the_adatom_A": "In 0.00 0.00 0.00; H -0.61 1.06 -2.10; H -0.61 -1.97 -2.08; H 2.01 -0.46 -2.08; Si -0.61 1.07 -3.61; H -3.27 -0.47 -2.08; H 2.04 2.60 -2.08; Si -0.61 -2.01 -3.59; Si 2.05 -0.47 -3.58"}, "structure with a surface bond to H opened": {"found": "Apart from the search, by a relaxation that began with the atom inside such a bond. Here one Si–H bond has gone from 1.49 to 3.91 Å, with that H 1.76 Å from the adatom. Any other method relaxed this structure.", "nearest_neighbours_A": "1 H at 1.76, 1 Si at 2.67", "height_over_the_clean_slab's_outermost_atom_A": 1.22, "most_displaced_atom_of_the_slab": "H, by 2.62 Å, with its neighbours 1 In at 1.76 Å", "adatom's_Hirshfeld_moment_muB": 0.62, "atoms_around_the_adatom_A": "In 0.00 0.00 0.00; H 0.85 1.18 0.99; Si 0.04 0.05 -2.67; H 0.03 -3.03 -1.22; H -2.63 -1.49 -1.22; H 2.67 -1.47 -1.22; H -2.61 1.58 -1.22; H 0.02 3.12 -1.22; H 2.70 1.57 -1.23; C -0.85 -1.49 -3.33; C -0.86 1.59 -3.33; C 1.81 0.05 -3.33; Si -2.63 -1.49 -2.72; Si 0.03 -3.03 -2.72; Si -2.63 1.59 -2.72; Si 2.69 -1.49 -2.72; Si 0.03 3.12 -2.72; Si 2.70 1.58 -2.72"}}, "clean_surface": {"band_edges_on_a_Γ_centred_3x3_mesh_from_the_vacuum_eV": {"r²SCAN+rVV10": [-6.13, -3.29], "HSE06+D3(BJ)": [-6.49, -3.07]}, "the_same_at_the_k_points_of_the_adatom's_runs,_which_can_miss_the_edges": {"r²SCAN+rVV10": [-6.13, -3.29], "HSE06+D3(BJ)": [-6.49, -3.07]}}, "free_atom": {"moment_muB": {"r²SCAN+rVV10": 1.0, "rev-vdW-DF2": 1.0, "PBEsol": 1.0, "HSE06+D3(BJ)": 1.0}}, "notes_on_the_results": {"doubts": ["The search's lowest site opens no bond of the surface's caps. A separate start, with the atom inside one of the surface's bonds to H, ended with one Si–H bond open, 0.16 eV higher in r²SCAN+rVV10. That is only a local minimum, and other such structures, which can be far lower, weren't sought.", "In r²SCAN+rVV10 the lowest site and saddle of the hop have partly filled or nearly touching levels, so the energy and moment there may depend on the cell and the k-mesh, and no polaron was sought."]}, "run_times": ["r²SCAN+rVV10 relaxation of a clean slab (120 atoms): 69 s on 16 vCPUs (AMD EPYC).", "search for sites and paths on the learned potential PET-MAD-S v1.6.0 (121 atoms): 77 s on 16 vCPUs (AMD EPYC).", "r²SCAN+rVV10 single points that steer the search in the DFT code, 9 runs (121 atoms): 8 to 44 s each on one H100.", "search for sites and paths on the learned potential PET-OMat-S v1.0.0, corrected to the DFT points so far, 3 runs (121 atoms): 110 to 150 s each on 16 vCPUs (AMD EPYC).", "r²SCAN+rVV10 points that settle a minimum, and its search for lower states, in the DFT code, 6 runs (121 atoms): 42 to 103 s each on one H100.", "r²SCAN+rVV10 points that settle a saddle, and its search for lower states, in the DFT code, 2 runs (121 atoms): 75 to 77 s each on one H100.", "search for sites between the caps, on the learned potential PET-MAD-S v1.6.0 (121 atoms): 70 s on 16 vCPUs (AMD EPYC).", "search for sites between the caps, on the learned potential PET-OMat-S v1.0.0 (121 atoms): 50 s on 16 vCPUs (AMD EPYC).", "r²SCAN+rVV10 single point of a clean slab, with the search for lower states, in the DFT code (120 atoms): 82 s on 16 vCPUs (AMD EPYC).", "r²SCAN+rVV10 states of a free atom in the DFT code (1 atoms): 201 s on 8 vCPUs (AMD EPYC).", "r²SCAN+rVV10 single point of a clean slab, for its band edges, in the DFT code (120 atoms): 12 s on one H200.", "rev-vdW-DF2 relaxation of a clean slab, 2 runs (120 atoms): 32 to 186 s each on 16 vCPUs (Intel Xeon, Intel Xeon 6975P-C).", "rev-vdW-DF2 points that settle a minimum, and its search for lower states, in the DFT code, 2 runs (121 atoms): 29 to 34 s each on one H100.", "PBEsol relaxation of a clean slab, 2 runs (120 atoms): 14 to 62 s each on 16 vCPUs (AMD EPYC, Intel Xeon 6975P-C).", "PBEsol points that settle a minimum, and its search for lower states, in the DFT code, 2 runs (121 atoms): 40 to 48 s each on one H100.", "r²SCAN+rVV10 single points for the adatom's vibrations in the DFT code, 2 runs (121 atoms): 27 to 32 s each on one H100.", "rev-vdW-DF2 single point of a clean slab, with the search for lower states, in the DFT code (120 atoms): 129 s on 16 vCPUs (Intel Xeon).", "rev-vdW-DF2 states of a free atom in the DFT code (1 atoms): 142 s on 8 vCPUs (AMD EPYC).", "rev-vdW-DF2 points that settle a saddle, and its search for lower states, in the DFT code, 2 runs (121 atoms): 39 to 57 s each on one H100.", "PBEsol single point of a clean slab, with the search for lower states, in the DFT code (120 atoms): 102 s on 16 vCPUs (Intel Xeon).", "PBEsol states of a free atom in the DFT code (1 atoms): 118 s on 8 vCPUs (AMD EPYC).", "PBEsol points that settle a saddle, and its search for lower states, in the DFT code, 2 runs (121 atoms): 53 to 103 s each on one H100.", "HSE06+D3(BJ) single point of a clean slab, with the search for lower states, in the DFT code (120 atoms): 382 s on 32 vCPUs (AMD EPYC).", "HSE06+D3(BJ) states of a free atom in the DFT code (1 atoms): 234 s on 8 vCPUs (AMD EPYC).", "HSE06+D3(BJ) single point of a clean slab, for its band edges, in the DFT code (120 atoms): 96 s on 32 vCPUs (AMD EPYC 9755).", "HSE06+D3(BJ) single points, with the search for lower states, in the DFT code (121 atoms): 71 s on one H100."]}